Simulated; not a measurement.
{"material": "amorphous Si₃₆Ge₂₈Se₃₆", "nominal_atomic_percent": {"Ge": 28.0, "Se": 36.0, "Si": 36.0}, "how_its_cells_were_made": "A learned potential (a NEP) cooled 6 melts of about 100 atoms (starting temperature 1200 K) at 0.7 K/ps, under 0.3 GPa, and another, PET-MAD, annealed them. VASP, in r²SCAN+rVV10 without spin, then relaxed each glass's atoms and volume at 0 K. The melts were cooled under a load, which was chosen to bring six trial glasses near their measured densities. So fast a quench leaves more disorder than a real glass has, and the composition may really crystallise or unmix.", "cell": "Number 5 of 6. One cell's values scatter about the glass's.", "atoms_in_the_cell": {"Ge": 28, "Se": 36, "Si": 36}, "structure": {"method": "A learned potential's quench, last relaxed in r²SCAN+rVV10 by our DFT code.", "cubic_cell_side_angstrom": 13.534, "positions_angstrom": {"Ge": [[0.67, 3.73, 8.73], [2.59, 5.32, 8.83], [2.39, 12.99, 11.9], [11.92, 13.39, 11.07], [9.27, 4.71, 3.73], [5.31, 10.16, 11.38], [6.46, 4.85, 9.29], [0.94, 5.25, 3.08], [11.75, 1.24, 13.13], [1.62, 0.08, 8.37], [8.66, 5.97, 9.56], [4.28, 5.15, 10.62], [11.61, 1.57, 3.5], [3.43, 0.38, 4.9], [6.06, 2.51, 3.82], [0.29, 6.44, 13.38], [7.7, 1.93, 0.36], [6.26, 5.04, 6.83], [1.81, 1.59, 3.52], [10.15, 4.78, 12.99], [4.12, 6.11, 7.12], [8.25, 2.64, 2.82], [0.04, 2.91, 12.61], [3.64, 0.04, 9.89], [12.44, 4.98, 12.07], [5.37, 1.45, 11.07], [7.82, 6.36, 5.24], [11.69, 13.24, 1.64]], "Se": [[7.08, 1.51, 7.46], [10.46, 11.52, 4.5], [10.77, 8.27, 11.7], [4.47, 11.24, 9.21], [0.58, 10.41, 10.12], [9.14, 12.85, 1.33], [10.24, 4.18, 8.97], [1.36, 7.57, 2.45], [3.11, 6.03, 4.97], [1.2, 2.26, 10.56], [5.61, 6.27, 2.56], [3.55, 2.31, 6.41], [10.73, 11.39, 11.61], [7.07, 11.72, 12.23], [4.94, 8.14, 8.06], [13.28, 10.16, 0.31], [11.11, 10.1, 7.89], [8.83, 12.83, 8.75], [0.6, 8.9, 5.9], [8.01, 9.49, 9.44], [12.81, 7.14, 8.7], [7.2, 7.43, 12.64], [12.55, 4.65, 1.77], [4.0, 11.08, 1.3], [8.58, 9.28, 1.98], [7.84, 9.48, 5.7], [13.22, 4.78, 5.14], [6.72, 12.23, 4.27], [9.48, 6.76, 7.31], [9.37, 1.24, 4.55], [11.13, 7.94, 4.01], [0.05, 12.48, 5.24], [11.47, 1.4, 7.39], [1.09, 13.51, 1.87], [3.83, 9.65, 4.71], [3.9, 7.07, 12.04]], "Si": [[6.04, 3.75, 0.25], [9.2, 6.64, 11.82], [0.57, 12.7, 10.38], [9.14, 9.04, 7.51], [0.22, 1.8, 7.32], [7.08, 5.82, 0.79], [5.29, 0.3, 3.38], [9.67, 2.49, 12.61], [4.28, 3.36, 12.2], [6.26, 0.16, 12.97], [9.33, 5.71, 1.54], [2.42, 10.18, 6.46], [2.21, 8.06, 4.51], [1.35, 9.72, 12.24], [10.52, 0.71, 9.34], [12.44, 5.09, 9.68], [4.92, 4.03, 2.37], [9.28, 2.43, 10.3], [1.53, 7.39, 9.39], [3.33, 10.94, 12.62], [10.39, 7.81, 1.79], [2.61, 0.74, 0.35], [8.82, 12.76, 3.51], [2.3, 3.03, 0.05], [5.74, 2.85, 6.17], [4.62, 13.31, 1.14], [13.48, 1.26, 5.02], [12.11, 8.14, 0.11], [7.02, 2.52, 9.57], [2.99, 9.31, 8.56], [2.06, 12.47, 6.31], [2.58, 3.61, 2.33], [9.49, 9.53, 4.05], [11.56, 3.96, 3.74], [9.79, 10.97, 9.59], [1.64, 7.45, 11.71]]}}, "density": {"method": "The volume that VASP's r²SCAN+rVV10 gave after the learned potential's quench.", "known_error": "It was about 4% under the measured density in 32 chalcogenide glasses and films.", "g_per_cm3": 3.94}, "thermal_conductivity": {"method": "Calculated by the harmonic theory of Allen and Feldman, in r²SCAN+rVV10 without spin, by our plane-wave PAW DFT code. That relaxed the cell's atoms again at its volume, to 0.003 eV/Å, and found its force constants by perturbation theory, at 300 eV and Γ. They were interpolated to 4×4×4 wavevectors, with the long-ranged forces of the Born charges. A mode's diffusivity sums its couplings to the others by the heat flux, and we gave that sum's delta function a Gaussian's standard deviation of 0.6 meV, which is four spacings of the lower half of the modes. The modes have Bose–Einstein statistics, and the structure is frozen at every temperature. Anharmonicity, the long free paths of sound waves, any electrons' heat and a film's interfaces are left out.", "known_error": "It usually reads low, and it failed its check on changes. For about 35 chalcogenide glasses and films at room temperature, it gave a median of about 0.75 of the measured value, and 0.6 to 1.15 for eight in ten. Most bulk selenides read about 0.7, as did Ge₂Sb₂Te₅, the best-measured film, while one laboratory's films and two Te-rich glasses mostly read high. It followed the changes among bulk Ge–Ga–Se glasses, but among like tellurides it did worse than assuming none. Other temperatures are unchecked, and many such glasses soften or crystallise below 600 K.", "at_300_k_w_per_m_k": 0.25, "along_x_y_and_z_at_300_k_w_per_m_k": [0.251, 0.254, 0.246], "by_temperature_w_per_m_k": {"100 K": 0.205, "150 K": 0.229, "200 K": 0.24, "250 K": 0.246, "300 K": 0.25, "400 K": 0.254, "500 K": 0.256, "600 K": 0.257}}, "dielectric_response": {"method": "Perturbation theory in r²SCAN+rVV10 by our DFT code, on one shifted k-point, with the ions' part from the harmonic modes at Γ. One soft mode can dominate that part in a cell.", "known_error": "These weren't checked against measurements, and defect levels in a quenched cell's gap can inflate them. In 99 chalcogenide cells the electronic constant was a median 6% above that of a method in VASP, and the static one 9%. In this cell, the program warned that the k-points may be too few for this response.", "electronic_dielectric_constant": 10.5, "static_dielectric_constant": 13.2, "mean_born_charges_e": {"Ge": 0.63, "Se": -1.65, "Si": 1.16}}, "run_times": ["r²SCAN+rVV10 relaxation, perturbation theory with a field and Allen–Feldman sums in our DFT code (100 atoms): 677 s on 16 vCPUs (AMD EPYC)."]}